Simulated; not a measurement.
{"formula": "VRu", "space_group": "Pm-3m", "property": "vacancy", "of": {"defect": "V vacancy", "charge": 0}, "method": {"name": "r²SCAN supercell, relaxed in a fixed cell", "program": "dft", "known_error": "In 25 pure metals the vacancy's energy was 0.3 eV from the measured one on average and up to 1.1 eV off; no alloy or metallic compound was checked, and of magnetic compounds only two oxides, whose O vacancies were 0.3 and 0.9 eV too high."}, "notes": ["It is in a ferromagnetic supercell of 64 atoms that repeats every 10.4 Å.", "In the compound the chemical potential of V is at most its element's, and wherever it is lower, the vacancy costs less by as much.", "The remaining notes are on the crystal's structure and ground state.", "A real form can lie above another if it is made at high pressure or temperature. DFT can also misrank two forms, as r²SCAN puts rutile above anatase, and hcp Co above bcc.", "r²SCAN can give a metal moments that are too large, or that the real one lacks, and can choose the wrong order."], "caution": "Some of these results are doubtful; see the notes after them.", "values": {"formation_energy_with_its_atom_put_in_its_element_eV": 1.43, "the_same_with_no_atom_moved_eV": 1.69, "element_as": "bcc V (space group Im-3m)", "change_of_net_moment_muB": -3.9}, "structure": {"cell": {"a": 2.997}, "sites": [["V", "1a", 0, 0, 0], ["Ru", "1b", 0.5, 0.5, 0.5]], "relaxed_in": "r²SCAN", "starting_structure": "a calculated one from the Materials Project"}, "ground_state": {"method": "r²SCAN", "program": "dft", "energy_above_hull_meV_per_atom": 16, "magnetic_order": "ferromagnetic"}, "notes_on_the_results": {"notes": ["Relaxing moves the nearest atoms: 8 Ru by 0.03 Å inwards on average; 6 V by 0.10 Å inwards on average.", "A learned potential (PET-OMat) finds the crystal itself ready to distort, which may be its own error, so DFT started from the undistorted crystal. Other minima weren't looked for, and one may be lower.", "The remaining notes are on the crystal's structure and ground state.", "Another structure of this formula, one from OQMD in space group Pmma, lies 6 meV per atom below the crystal."]}, "run_times": {"this_property": ["The learned potential PET-OMat, relaxations of a supercell with a vacancy (63 atoms, 1 defect position): 43 s on 16 vCPUs (Intel Xeon).", "r²SCAN relaxation in a fixed cell, 2 runs (3×3×3 k-mesh, spin-polarised): 39 s (64 atoms, 4 steps) and 67 s (63 atoms, 7 steps) on 16 vCPUs (AMD EPYC).", "r²SCAN single point, 2 runs (2 atoms, spin-polarised): 5 s (864 k-points) and 9 s (6,912 k-points) on 4 vCPUs (AMD EPYC).", "r²SCAN single point, 2 runs (63 atoms, spin-polarised): 30 s (3×3×3 k-mesh) and 1.7 min (6×6×6 k-mesh) on 16 vCPUs (AMD EPYC).", "Together these used 75 vCPU-minutes.", "Its runs, timed or not, include those on the perfect crystal, but not any shared ones behind its element's energy."]}}